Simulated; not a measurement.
{"series": "CH2C(O)CHC(CH)O* + O* → CH2C(O)CHC(C)O* + OH*, on the clean faces of conductors", "what_changes": "the face", "about": "These values are gathered from the members' own records, and the series may have further members that aren't given here. A pair of members is compared in the methods that have both. The methods disagree on it if two put it in opposite orders, each by more than any stated margin, and it's otherwise too close to tell if one is within that margin. Signs are counted likewise. A percentage is null where the mean size is within the margin. Agreement between methods doesn't show that they're right.", "quantities": [{"quantity": "the reaction's energy, in eV", "methods_and_checks": ["Plane-wave PAW DFT. rev-vdW-DF2 made the structures and vibrations, from starts that learned potentials proposed, and r²SCAN+rVV10, optB88-vdW and RPBE are single points on those structures. optB88-vdW is close kin to rev-vdW-DF2, so their agreement shows little, and RPBE has no dispersion, so it binds large fragments too weakly. A star marks what is adsorbed. Each fragment is alone in its cell on a clean face, where a film that grows is crowded and rough. Energies are electronic, with no zero-point energy unless they say so. Against 9 binding energies of H, O and small molecules on Ru, Rh and Ir, derived from measurements, the mean absolute error was 0.33 eV (29% of the mean size) in rev-vdW-DF2, 0.49 (43%) in r²SCAN+rVV10, 0.33 (29%) in optB88-vdW and 0.29 (25%) in RPBE. In rev-vdW-DF2, all of them were too strong. RPBE's error is mostly that of NH₃ and two alkanes, which it binds too weakly or not at all. In rev-vdW-DF2, 7 differences between them of over 0.2 eV (0.61 on average) were 25% off, and 100% had the right sign. So rev-vdW-DF2 missed our pass mark (0.2 eV and 25%, with differences under 50% off and 85% right in sign). Trends between faces are barely tested. No measured case had a halogen, a precursor or a large ligand, or was on Mo or a compound."], "members": [{"member": "Co(0001)", "note": "CH2C(O)CHC(CH)O* changes the cell's moment by -1.7 μB in rev-vdW-DF2, but by +0.5 in r²SCAN+rVV10, so their magnetic states may differ. CH2C(O)CHC(C)O* changes the cell's moment by -2.6 μB in rev-vdW-DF2, but by -0.3 in r²SCAN+rVV10, so their magnetic states may differ.", "rev-vdW-DF2": 0.38, "r²SCAN+rVV10": 0.37, "optB88-vdW": 0.41, "RPBE": 0.39}, {"member": "Mo(111)", "rev-vdW-DF2": -0.17, "r²SCAN+rVV10": -0.27, "optB88-vdW": -0.04, "RPBE": -0.16}, {"member": "Mo(321)", "rev-vdW-DF2": 0.16, "r²SCAN+rVV10": 0.16, "optB88-vdW": 0.13, "RPBE": 0.0}, {"member": "Rh(100)", "rev-vdW-DF2": -0.07, "r²SCAN+rVV10": -0.01, "optB88-vdW": -0.04, "RPBE": -0.38}, {"member": "Rh(211)", "rev-vdW-DF2": -0.36, "r²SCAN+rVV10": -0.42, "optB88-vdW": -0.31, "RPBE": -0.46}, {"member": "Ru(0001)", "rev-vdW-DF2": 0.53, "r²SCAN+rVV10": 0.51, "optB88-vdW": 0.54, "RPBE": 0.47}, {"member": "Ru(10-11)", "rev-vdW-DF2": 0.18, "r²SCAN+rVV10": 0.08, "optB88-vdW": 0.24, "RPBE": 0.23}], "agreement": {"margin": 0.05, "all methods but RPBE": {"on_each_member's_sign": {"agree": 5, "disagree": 0, "too_close_to_tell": 2}, "on_each_pair's_order": {"agree": 19, "disagree": 1, "too_close_to_tell": 1}}, "all methods": {"on_each_member's_sign": {"agree": 4, "disagree": 0, "too_close_to_tell": 3}, "on_each_pair's_order": {"agree": 19, "disagree": 2}}, "r²SCAN+rVV10 against rev-vdW-DF2": {"on_each_member's_sign": {"agree": 6, "disagree": 0, "too_close_to_tell": 1}, "on_each_pair's_order": {"agree": 20, "disagree": 0, "too_close_to_tell": 1}, "mean_difference": -0.0329, "mean_absolute_difference_as_percent_of_the_mean_size": 18.9, "mean_absolute_difference_in_changes_between_members_as_percent_of_their_mean_size": 18.2}, "optB88-vdW against rev-vdW-DF2": {"on_each_member's_sign": {"agree": 5, "disagree": 0, "too_close_to_tell": 2}, "on_each_pair's_order": {"agree": 19, "disagree": 0, "too_close_to_tell": 2}, "mean_difference": 0.04, "mean_absolute_difference_as_percent_of_the_mean_size": 18.4, "mean_absolute_difference_in_changes_between_members_as_percent_of_their_mean_size": 14.9}, "RPBE against rev-vdW-DF2": {"on_each_member's_sign": {"agree": 6, "disagree": 0, "too_close_to_tell": 1}, "on_each_pair's_order": {"agree": 19, "disagree": 1, "too_close_to_tell": 1}, "mean_difference": -0.08, "mean_absolute_difference_as_percent_of_the_mean_size": 37.8, "mean_absolute_difference_in_changes_between_members_as_percent_of_their_mean_size": 38.1}}}, {"quantity": "the barrier, as the rise from the reactants to the highest of them, the top and the products, in eV", "methods_and_checks": ["Plane-wave PAW DFT. rev-vdW-DF2 made the structures and vibrations, from starts that learned potentials proposed, and r²SCAN+rVV10, optB88-vdW and RPBE are single points on those structures. optB88-vdW is close kin to rev-vdW-DF2, so their agreement shows little, and RPBE has no dispersion, so it binds large fragments too weakly. A star marks what is adsorbed. Each fragment is alone in its cell on a clean face, where a film that grows is crowded and rough. Energies are electronic, with no zero-point energy unless they say so. Against 15 barriers of small molecules on Ru, Rh, Ir and NiAl, derived from measurements (three are those of functionals that match molecular beams, one of them RPBE), the mean absolute error was 0.41 eV (46% of the mean size) in rev-vdW-DF2, 0.50 (55%) in r²SCAN+rVV10, 0.35 (39%) in optB88-vdW and 0.16 (18%) in RPBE. On average rev-vdW-DF2 put the 7 from the gas 0.56 eV (77%) too low, the 5 splittings on the surface 0.29 eV (31%) too low and the 3 recombinations 0.28 eV (22%) too high. In rev-vdW-DF2, 29 differences between them of over 0.2 eV (0.87 on average) were 58% off, and 86% had the right sign. So rev-vdW-DF2 missed our pass mark (0.2 eV and 25%, with differences under 50% off and 85% right in sign). RPBE met it. Trends between faces are barely tested. No measured case had a halogen, a precursor or a large ligand, or was on Mo or a silicide."], "members": [{"member": "Co(0001)", "note": "CH2C(O)CHC(CH)O* changes the cell's moment by -1.7 μB in rev-vdW-DF2, but by +0.5 in r²SCAN+rVV10, so their magnetic states may differ. CH2C(O)CHC(C)O* changes the cell's moment by -2.6 μB in rev-vdW-DF2, but by -0.3 in r²SCAN+rVV10, so their magnetic states may differ. The top changes the cell's moment by -1.5 μB in rev-vdW-DF2, but by +0.8 in r²SCAN+rVV10, so their magnetic states may differ.", "rev-vdW-DF2": 1.44, "r²SCAN+rVV10": 1.43, "optB88-vdW": 1.5, "RPBE": 1.48}, {"member": "Mo(111)", "rev-vdW-DF2": 1.04, "r²SCAN+rVV10": 1.07, "optB88-vdW": 1.22, "RPBE": 1.11}, {"member": "Mo(321)", "rev-vdW-DF2": 1.18, "r²SCAN+rVV10": 1.27, "optB88-vdW": 1.2, "RPBE": 1.17}, {"member": "Rh(100)", "rev-vdW-DF2": 1.07, "r²SCAN+rVV10": 1.17, "optB88-vdW": 1.1, "RPBE": 1.08}, {"member": "Rh(211)", "rev-vdW-DF2": 1.43, "r²SCAN+rVV10": 1.51, "optB88-vdW": 1.49, "RPBE": 1.42}, {"member": "Ru(0001)", "rev-vdW-DF2": 1.51, "r²SCAN+rVV10": 1.59, "optB88-vdW": 1.56, "RPBE": 1.48}, {"member": "Ru(10-11)", "rev-vdW-DF2": 1.53, "r²SCAN+rVV10": 1.66, "optB88-vdW": 1.48, "RPBE": 1.38}], "agreement": {"margin": 0.05, "all methods but RPBE": {"on_each_member's_sign": {"agree": 7, "disagree": 0}, "on_each_pair's_order": {"agree": 15, "disagree": 2, "too_close_to_tell": 4}}, "all methods": {"on_each_member's_sign": {"agree": 7, "disagree": 0}, "on_each_pair's_order": {"agree": 14, "disagree": 4, "too_close_to_tell": 3}}, "r²SCAN+rVV10 against rev-vdW-DF2": {"on_each_member's_sign": {"agree": 7, "disagree": 0}, "on_each_pair's_order": {"agree": 18, "disagree": 0, "too_close_to_tell": 3}, "mean_difference": 0.0714, "mean_absolute_difference_as_percent_of_the_mean_size": 5.7, "mean_absolute_difference_in_changes_between_members_as_percent_of_their_mean_size": 21.8}, "optB88-vdW against rev-vdW-DF2": {"on_each_member's_sign": {"agree": 7, "disagree": 0}, "on_each_pair's_order": {"agree": 15, "disagree": 0, "too_close_to_tell": 6}, "mean_difference": 0.05, "mean_absolute_difference_as_percent_of_the_mean_size": 4.9, "mean_absolute_difference_in_changes_between_members_as_percent_of_their_mean_size": 30.7}, "RPBE against rev-vdW-DF2": {"on_each_member's_sign": {"agree": 7, "disagree": 0}, "on_each_pair's_order": {"agree": 15, "disagree": 1, "too_close_to_tell": 5}, "mean_difference": -0.0114, "mean_absolute_difference_as_percent_of_the_mean_size": 3.5, "mean_absolute_difference_in_changes_between_members_as_percent_of_their_mean_size": 31.4}}}]}